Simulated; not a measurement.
{"formula": "WO3", "space_group": "Pbcn", "property": "point defect", "of": {"defect": "Mo on W's site"}, "method": {"name": "HSE06 supercell at one k-point, with the atoms held where r²SCAN left them after a search in PBEsol, and corrected for its size", "program": "VASP 6.6.1, with our DFT code for the band gap and the permittivities, and pydefect 0.10.1 for the correction", "known_error": "This sort of defect wasn't checked systematically, but donors' levels deeper than 0.1 eV were 0.3 eV from measured ones on average, and anion vacancies' 0.5 eV."}, "notes": ["Charges from +4 to −2 were calculated, in a supercell of 64 atoms whose images lie 10.5 Å apart. There, at one mean-value k-point, away from Γ, VASP relaxed 20 defect structures with PBEsol, and then, with r²SCAN, the best at each charge that the defect held. A relaxation stops, often at its first step in the second functional, once it is predicted to gain under 4 meV more in the first or 8 meV in the second, and that gain is counted. One that runs out of steps may have up to 50 meV left. The size correction (after Kumagai and Oba) uses a static permittivity of 11 to over 200 by axis.", "Where Mo has a partly filled d or f shell, its levels are less sure, since its structures and spins are r²SCAN's, and a hybrid too can misplace such a shell.", "An electron that might trap itself beside it wasn't sought. Only the nearest neighbours are listed, so longer bonds may be left out.", "In such a compound of W, HSE06's gap may be too wide as well as too narrow, and the levels' depths err with it.", "The remaining notes are on the crystal's structure and ground state.", "A measured crystal that otherwise matches it is reported with a distortion to a lower symmetry, which the calculated one lacks.", "The gap in r²SCAN is typically 20 to 30% too narrow, by our tests."], "caution": "Some of these results are doubtful; see the notes after them.", "values": {"host_band_gap_eV": 2.88, "stable_charges": null, "transition_levels": [{"charges": "+3/0", "above_valence_band_eV": null, "below_conduction_band_eV": null}]}, "structure": {"cell": {"a": 7.338, "b": 7.769, "c": 7.58}, "sites": [["W", "8d", 0.2482, 0.2181, 0.0279], ["O", "8d", 0.0004, 0.2206, 0.9655], ["O", "8d", 0.2144, 0.2424, 0.2594], ["O", "8d", 0.2181, 0.4948, 0.0122]], "relaxed_in": "r²SCAN", "starting_structure": "a calculated one from the Materials Project"}, "ground_state": {"method": "r²SCAN", "program": "our DFT code", "energy_above_hull_meV_per_atom": 0, "magnetic_order": "none"}, "notes_on_the_results": {"notes": ["VASP then ran HSE06 on six of the defect's structures and on the perfect cell, with the atoms held. Those are the states that were stable in r²SCAN or might become so, and the hybrid hasn't tested any other charge. The valence-band top is the perfect cell's highest level, moved by r²SCAN's step from its k-point to the true top, and the gap of 2.9 eV is HSE06's by our DFT code. These values leave out spin–orbit coupling, which narrows the ground state's gap by 0.07 eV.", "The study in r²SCAN has these doubts. The closed shell at a charge of +2 came out unstable beside a stable open one, from whose structure it wasn't started. So a lower form or spin of it may have been missed, and its energy and levels aren't settled. The hybrid ran only on its structures, so a level beside a charge of +2 isn't settled here either.", "As the Fermi level rises through the gap, the defect's charge seems to go from +3 to 0. (+3/0) isn't settled, and came out 1.00 eV above the valence-band top and 1.88 eV below the conduction-band bottom. It takes more than one electron at once (negative U), and there the charge +2 lies 0.71 eV higher and +1 lies 0.72 eV higher. No negative state was found to be stable in the gap (though the crossing (0/−1) lies only 0.08 eV inside the conduction band).", "Counting from the valence-band top, the study from r²SCAN's energies, in the same gap, has (+3/0) at 0.89 eV. Not all of that study's levels are settled.", "At a charge of 0, it has 5 O at 1.73 to 2.11 Å, where W had 5 O at 1.76 to 2.08 Å. At a charge of +3, with one unpaired electron and 90% of the atoms' spin on two O, it has 5 O at 1.76 to 2.11 Å, where W had 5 O at 1.76 to 2.08 Å (of which 1 O is now 2.20 Å away), and lies 0.6 Å off the site, and one O atom has moved 1.4 Å off its site.", "At a charge of +3, HSE06 leaves a force of 1.0 eV/Å, net of any in the perfect cell, on an atom, so that state might gain up to some tenths of an eV by relaxing."]}, "run_times": {"this_property": ["Our DFT code, HSE06 single point (32 atoms, 3×3×3 k-mesh): 70 s on 16 vCPUs (AMD EPYC).", "Our DFT code, r²SCAN single point with band energies (32 atoms, 54 k-points, bands at 4 k-points): 9 s on 16 vCPUs (AMD EPYC).", "Our DFT code, r²SCAN DFPT Γ-point phonons, permittivity and Born charges with their ground state (32 atoms, 36 k-points, further k-points of its own for the field's response): 3.5 min on 16 vCPUs (AMD EPYC).", "Our DFT code, r²SCAN DFPT Γ-point phonons with their ground state (32 atoms, 128 k-points): 3.9 min on 16 vCPUs (AMD EPYC).", "pydefect, finite-size charge corrections, 36 runs: 2 to 11 s each on 4 vCPUs, summing to 2.4 min.", "Its runs, timed or not, include those on the perfect crystal, and the semilocal search for the defect's structures."]}}